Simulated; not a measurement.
{"formula": "AlCr2S4", "space_group": "Fd-3m", "property": "Bader charges", "method": {"name": "r²SCAN, with Bader's analysis of the density", "program": "our DFT code", "known_error": "In our tests on over 100 crystals, our DFT code's and VASP's mean charges of an element differed by 0.01 e in the median, and by about 0.3 e at most, in perchlorates, where our DFT code's match a calculation with all the electrons."}, "notes": ["A Bader charge is not an oxidation state: in a salt it's usually smaller, and in an alloy it also counts how the atoms share the space.", "Our own script averages the atoms' charges, and gives any maximum of the density on a bond between two like atoms of a non-metal or metalloid to those atoms.", "Electrons between the atoms, as in an electride, count as an atom's unless the density has a maximum there.", "The remaining notes are on the crystal's structure and ground state.", "Without a U, r²SCAN can turn an insulating sulfide or selenide with moments into a metal, as r²SCAN did GaV₄S₈ in our tests, though most such metals had no gap in HSE06 either.", "r²SCAN can give a metal moments that are too large, or that the real one lacks, and can choose the wrong order."], "caution": "The crystal's structure or ground state is in some doubt; see the notes after the results.", "values": {"mean_charges_e": {"Al": 2.31, "Cr": 1.36, "S": -1.26}, "mean_basin_volumes_Å3": {"Al": 5.8, "Cr": 10.1, "S": 25.2}}, "structure": {"origin_choice": 2, "cell": {"a": 10.044}, "sites": [["Al", "8a", 0.125, 0.125, 0.125], ["Cr", "16d", 0.5, 0.5, 0.5], ["S", "32e", 0.2563, 0.2563, 0.2563]], "relaxed_in": "r²SCAN", "starting_structure": "a calculated one from the Alexandria database"}, "ground_state": {"method": "r²SCAN", "program": "our DFT code", "energy_above_hull_meV_per_atom": 28, "magnetic_order": "ferromagnetic", "kind_of_order_is_decided_in_this_method": false}, "notes_on_the_results": {"notes": ["The remaining notes are on the crystal's structure and ground state.", "The magnetic order is undecided, since the lowest states are too close to rank with confidence."]}, "run_times": {"this_property": ["Our DFT code, r²SCAN single point with Bader charges (14 atoms, 7×7×7 k-mesh, spin-polarised): 39 s on 4 vCPUs (AMD EPYC)."]}}